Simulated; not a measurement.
{"formula": "C18H26N6O10", "space_group": "P-1", "property": "orbital make-up of the electronic states", "method": {"name": "r²SCAN+rVV10, with Löwdin's projections of the states", "program": "our DFT code", "known_error": "In our tests on 61 crystals, our DFT code and VASP agreed within 0.05 eV on a centre and 1 point on a share nine times in ten, but another choice of orbitals often changes a share by 10 to 60% of itself, and typically moves a centre by 0.1 eV, or by 0.3 for an early metal's d and 0.7 for a metal's p."}, "notes": ["Our DFT code projects the states on free atoms' orbitals, made orthogonal by Löwdin's method, and our own script averages over energy, so counts and shares are approximate.", "A shell's centre is the mean energy of the middle 80% of its filled states, over all its element's atoms, and its marks are the means around their 10% and 90% points. Its count includes its share of the bonds, so a formally empty shell has one too.", "Energies are from the valence-band top, and states are counted down to −12 eV. A shell may have gaps between its marks, so its centre is a mean and needn't be a level. Weight in a distant band can pull a mark far out, and the centre too.", "The shares of the highest filled and the lowest empty state are means over any states that are degenerate with them. Those within 0.3 eV can differ, since a flatter band nearby can outweigh that state.", "The rest of the states lies in shells that aren't named, such as most elements' outer s, or in no orbital, as between the atoms.", "The remaining notes are on the crystal's structure and ground state.", "In a crystal of molecules, the gap in r²SCAN+rVV10 was typically 35 to 45% narrower than by G₀W₀ in our tests."], "caution": "Some of these results are doubtful; see the notes after them.", "structure": {"cell": {"a": 6.989, "b": 6.97, "c": 10.394, "alpha": 97.76, "beta": 93.05, "gamma": 97.36}, "sites": [["C", "2i", 0.0432, 0.3955, 0.1045], ["C", "2i", 0.1209, 0.9526, 0.2752], ["C", "2i", 0.1488, 0.5296, 0.912], ["C", "2i", 0.2551, 0.6325, 0.5313], ["C", "2i", 0.2789, 0.086, 0.3553], ["C", "2i", 0.3108, 0.2665, 0.9958], ["C", "2i", 0.3988, 0.1943, 0.8719], ["C", "2i", 0.4519, 0.7359, 0.5553], ["C", "2i", 0.4577, 0.1713, 0.3252], ["H", "2i", 0.0228, 0.2611, 0.1478], ["H", "2i", 0.0248, 0.2396, 0.917], ["H", "2i", 0.0698, 0.4833, 0.403], ["H", "2i", 0.1499, 0.5022, 0.1659], ["H", "2i", 0.157, 0.1028, 0.5422], ["H", "2i", 0.2044, 0.4942, 0.8174], ["H", "2i", 0.2539, 0.6376, 0.9738], ["H", "2i", 0.2728, 0.1433, 0.0487], ["H", "2i", 0.2886, 0.1024, 0.8036], ["H", "2i", 0.4097, 0.3788, 0.0586], ["H", "2i", 0.4792, 0.3134, 0.7187], ["H", "2i", 0.5068, 0.1029, 0.9002], ["H", "2i", 0.484, 0.8334, 0.7684], ["O", "2i", 0.0151, 0.1257, 0.668], ["O", "2i", 0.1379, 0.9251, 0.1535], ["O", "2i", 0.1434, 0.63, 0.6196], ["O", "2i", 0.2091, 0.5478, 0.4115], ["O", "2i", 0.4907, 0.3506, 0.8138], ["N", "2i", 0.1263, 0.3502, 0.9762], ["N", "2i", 0.2716, 0.1332, 0.4857], ["N", "2i", 0.4316, 0.241, 0.542]], "relaxed_in": "r²SCAN+rVV10", "starting_structure": "a measured one from the Crystallography Open Database"}, "values": {"filled_shells": {"C 2p": {"electrons_per_atom": 2.6, "centre_eV": -5.07, "lower_mark_eV": -9.5, "upper_mark_eV": -1.2}, "H 1s": {"electrons_per_atom": 0.6, "centre_eV": -5.7, "lower_mark_eV": -10.2, "upper_mark_eV": -2.5}, "O 2p": {"electrons_per_atom": 4.7, "centre_eV": -3.08, "lower_mark_eV": -7.5, "upper_mark_eV": -0.3}, "N 2p": {"electrons_per_atom": 3.3, "centre_eV": -5.29, "lower_mark_eV": -10.1, "upper_mark_eV": -0.7}}, "shares_within_0.3_eV_of_the_valence_band_top_percent": {"O 2p": 65, "C 2p": 19, "N 2p": 9, "H 1s": 5, "the rest": 2}, "shares_within_0.3_eV_of_the_conduction_band_bottom_percent": {"C 2p": 37, "N 2p": 37, "O 2p": 21, "the rest": 5}, "shares_of_the_highest_filled_state_percent": {"O 2p": 69, "C 2p": 17, "N 2p": 8, "H 1s": 4, "the rest": 2}, "shares_of_the_lowest_empty_state_percent": {"C 2p": 42, "N 2p": 31, "O 2p": 22, "the rest": 5}}, "ground_state": {"method": "r²SCAN+rVV10", "program": "our DFT code", "energy_above_hull_meV_per_atom": 198, "magnetic_order": "none"}, "notes_on_the_results": {"notes": ["What a shell has below the lowest energy that is counted, as in the 2s bands of N, O and F, is left out, so its count can be short. That limit may run through a band here, so the marks and centres of H 1s and N 2p may depend on it."]}, "run_times": {"this_property": ["Our DFT code, r²SCAN+rVV10 single point with density of states (60 atoms, 48 k-points, 384-point k-mesh for the density of states): 1.9 min on 16 vCPUs (Intel Xeon)."]}}